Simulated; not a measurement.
{"formula": "AgIrF5", "space_group": "C2/c", "property": "electronic permittivity and Born charges", "method": {"name": "HSE06 perturbation theory, with the ions held, on the structure from r²SCAN, in its magnetic order", "program": "dft", "known_error": "In our tests of HSE06 on 15 magnetic insulators, beside four in which it gave no value or didn't finish, the electronic permittivity was typically 6% from the measured one, and no crystal's mean error was much over 10%, except in two compounds of Eu, whose values were 20 and 51% too high, but no tested crystal had a moment on a 4d or 5d metal."}, "notes": ["The indices and the reflectance, at normal incidence, hold well below the gap and above the vibrations, and the polarisability is by Clausius and Mossotti's relation. A single permittivity is a mean over directions, and the single index and the reflectance follow from the mean electronic permittivity. The principal indices are listed lowest first, and the birefringence is their spread.", "Tensors have x along a and y in the plane of a and b, and a Born tensor is that of the atom at its site's listed position, with a row for each direction of the field. An element's sites are numbered in the structure's order.", "The structure's stability wasn't tested in HSE06.", "The values leave out spin–orbit coupling.", "The remaining notes are on the crystal's structure and ground state.", "The magnetic orders were compared without spin–orbit coupling, which is strong on Ir, and can change which is lowest.", "r²SCAN can choose the wrong magnetic order, or give one to a crystal that really has none."], "caution": "Some of these results are doubtful; see the notes after them.", "values": {"electronic_permittivity": 2.88, "refractive_index": 1.7, "principal_refractive_indices": [1.642, 1.694, 1.756], "birefringence": 0.115, "reflectance_below_the_gap": 0.067, "electronic_polarisability_Å3_per_formula_unit": 10.1, "electronic_permittivity_tensor": [[3.02, 0, -0.1], [0, 2.69, 0], [-0.1, 0, 2.93]], "born_charges_e": [{"site": "Ag", "mean": 1.42, "tensor": [[1.4, 0, -0.19], [0, 1.29, 0], [-0.15, 0, 1.56]]}, {"site": "Ir", "mean": 3.7, "tensor": [[3.89, 0.4, -0.21], [0.59, 3.44, 0.23], [-0.39, -0.02, 3.77]]}, {"site": "F1", "mean": -0.93, "tensor": [[-1.27, 0, -1.06], [0, -0.29, 0], [-1.05, 0, -1.22]]}, {"site": "F2", "mean": -1.06, "tensor": [[-1.04, -0.81, 0.14], [-0.7, -1.6, -0.03], [0.11, -0.09, -0.54]]}, {"site": "F3", "mean": -1.04, "tensor": [[-0.98, 0.07, 0.59], [0.07, -0.62, -0.4], [0.68, -0.42, -1.51]]}]}, "structure": {"cell": {"a": 8.823, "b": 9.893, "c": 6.282, "beta": 126.71}, "sites": [["Ag", "4e", 0, 0.1277, 0.25], ["Ir", "4c", 0.25, 0.25, 0], ["F", "4e", 0, 0.6595, 0.25], ["F", "8f", 0.1422, 0.084, 0.0154], ["F", "8f", 0.25, 0.3068, 0.2933]], "relaxed_in": "r²SCAN", "starting_structure": "a guess, made by putting other elements into another crystal's structure, and relaxing or resizing it with learned potentials"}, "ground_state": {"method": "r²SCAN", "program": "dft", "energy_above_hull_meV_per_atom": 0, "magnetic_order": "antiferromagnetic", "kind_of_order_is_decided_in_this_method": false}, "notes_on_the_results": {"notes": ["Where the gap without exact exchange is narrow or closed, as it is here, HSE06's electronic permittivity can be far off.", "The remaining notes are on the crystal's structure and ground state.", "The magnetic order is undecided, since the lowest states are too close to rank with confidence.", "Without a U, the gap in r²SCAN of a compound with moments on an open d shell can be several times too narrow."]}, "run_times": {"this_property": ["HSE06 single point (28 atoms, 24 k-points, spin-polarised): 87 s on 16 vCPUs (AMD EPYC).", "HSE06 DFPT permittivity and Born charges with their ground state (28 atoms, 24 k-points, further k-points of its own for the field's response, spin-polarised): 19 min on 32 vCPUs (AMD EPYC).", "Together these used 10 vCPU-hours."]}}